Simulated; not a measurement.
{"step": "cyclo[CH(O)CH2CH2CHCHCH]* → chd* + O*", "abbreviations": {"chd": "1,3-cyclohexadiene, C6H8"}, "face": "Mo(110)", "about": "Part of a network of reactions for the thermal atomic layer deposition of Mo on itself. The slab was cut from the crystal at rev-vdW-DF2's lattice (a = 3.149 Å), and is 6.7 Å thick, with its lowest 50% of atoms held. In rev-vdW-DF2's tests of this slab with Cl, CO and an adatom, a finer k-mesh than the energies' moved an energy of adsorption by up to 0.03 eV (1.5%), a wider cell (where the site was the same) by 0.02 eV (0.8%), and more held layers by 0.02 eV (0.9%), where the percentages are of those energies' mean size. ", "method": "Plane-wave PAW DFT in our DFT code. rev-vdW-DF2 made the structures and vibrations, from starts that learned potentials proposed, and r²SCAN+rVV10, optB88-vdW and RPBE are single points on those structures. optB88-vdW is close kin to rev-vdW-DF2, so their agreement shows little, and RPBE has no dispersion, so it binds large fragments too weakly. A star marks what is adsorbed. Each fragment is alone in its cell on a clean face, where a film that grows is crowded and rough. Energies are electronic, with no zero-point energy unless they say so. The slab is Mo64, with its lowest 32 atoms held, in a cell of 1.12 nm² by 25 Å, with a dipole correction. Its k-mesh is 2×2 shifted for structures and 3×3 for energies, which are extrapolated from a Gaussian smearing of 0.2 eV. Each energy had a search for lower electronic states. rev-vdW-DF2's also tested for a magnet, and the other methods have spin only where it found one. Wavenumbers are with the slab held still, so by the reduced mass the stretch of a bond to one of its atoms is too low, by up to about half where that atom is much the lighter. Reactants and products are each at their lowest found, and apart, from runs that aren't among those timed here. Atoms count as bonded within 1.22 times the sum of their covalent radii plus 0.1 Å, and hollows of different stacking aren't told apart.", "search": "The learned potential PET-MAD began 18 scans and 40 guesses with the bonds half made, and refined the lowest, which it also tried at 24 other places. Another learned potential climbed from 32 copies of the lowest tops. DFT tried 4 of the lowest paths, and a lower one may exist. Moves between sites and conformers are taken to be faster than the step. One calculator jumped between all these structures, which is the likely cause of any warning on its trajectory's energy.", "known_errors": ["Against 15 barriers of small molecules on Ru, Rh, Ir and NiAl, derived from measurements (three are those of functionals that match molecular beams, one of them RPBE), the mean absolute error was 0.41 eV (46% of the mean size) in rev-vdW-DF2, 0.50 (55%) in r²SCAN+rVV10, 0.35 (39%) in optB88-vdW and 0.16 (18%) in RPBE. On average rev-vdW-DF2 put the 7 from the gas 0.56 eV (77%) too low, the 5 splittings on the surface 0.29 eV (31%) too low and the 3 recombinations 0.28 eV (22%) too high. In rev-vdW-DF2, 29 differences between them of over 0.2 eV (0.87 on average) were 58% off, and 86% had the right sign. So rev-vdW-DF2 missed our pass mark (0.2 eV and 25%, with differences under 50% off and 85% right in sign). RPBE met it. Trends between faces are barely tested. No measured case had a halogen, a precursor or a large ligand, or was on Mo or a silicide.", "A random 162 steps were searched again on PET-MAD alone, about three times as hard and from another seed. In rev-vdW-DF2 its top was over 0.1 eV lower (about 14% of a typical barrier) in 24, and that much higher in 11. Only 10 of the lower ones were converged saddles that lead to the products, and those were at most 0.5 eV lower.", "As a test of the program alone, VASP made r²SCAN+rVV10 single points on the same structures for 1099 steps of smaller fragments without spin. Its barriers differed from our DFT code's by a mean 0.004 eV (0.6% of their mean size), and by at most 0.03."], "outcome": "The top is a saddle that was converged on DFT's forces, with a negative curvature along its mode. DFT relaxations from its two sides gave the structures before and after it. Those could stop at 0.05 eV/Å, so either may be a shelf and no true minimum.", "top_above_the_reactants_eV": {"rev-vdW-DF2": 0.36, "r²SCAN+rVV10": 0.39, "optB88-vdW": 0.29, "RPBE": 0.34, "range": "0.10 eV, 29% of their mean size (0.10 eV without RPBE)"}, "reaction_energy_eV": {"rev-vdW-DF2": -1.32, "r²SCAN+rVV10": -1.42, "optB88-vdW": -1.32, "RPBE": -1.32, "range": "0.10 eV, 7% of their mean size (0.10 eV without RPBE)", "signs": "agree"}, "rates": {"about": "By transition-state theory, at kT/h over the highest in free energy of the top and the two sides, with no tunnelling, diffusion or count of equivalent paths. Where two fragments meet, a constant is per site, and is to be multiplied by both coverages. The adsorbate's atoms vibrate harmonically on a rigid slab, with imaginary modes and those under 50 cm⁻¹ raised to that, which understates the entropy of what is loosely bound.", "°C": [200, 300, 400], "forward": {"rev-vdW-DF2_zero_point_change_to_the_top_eV": -0.05, "rev-vdW-DF2_prefactor_over_the_top_at_300_°C_per_s": "2.1e+13", "log10_rate_constant_per_s": {"rev-vdW-DF2": [9.9, 10.6, 11.1], "r²SCAN+rVV10": [9.6, 10.3, 10.8], "optB88-vdW": [10.6, 11.2, 11.5], "RPBE": [10.1, 10.8, 11.2], "range": [1.0, 0.9, 0.7], "range_without_RPBE": [1.0, 0.9, 0.7]}}, "backward": {"rev-vdW-DF2_zero_point_change_to_the_top_eV": 0.02, "rev-vdW-DF2_prefactor_over_the_top_at_300_°C_per_s": "8.4e+12", "log10_rate_constant_per_s": {"rev-vdW-DF2": [-5.1, -2.0, 0.3], "r²SCAN+rVV10": [-6.6, -3.1, -0.7], "optB88-vdW": [-4.5, -1.4, 0.8], "RPBE": [-4.9, -1.7, 0.5], "range": [2.1, 1.7, 1.5], "range_without_RPBE": [2.1, 1.7, 1.5]}}}, "in_rev-vdW-DF2": {"apart": {"cyclo[CH(O)CH2CH2CHCHCH]*": "O to 2 Mo; C to 2 Mo (×2); C to 3 Mo", "chd*": "C to 2 Mo (×2); C to 1 Mo (×2); H to 1 Mo (×2); C to 3 Mo", "O*": "O to 3 Mo"}, "along_the_path": {"before": {"eV_against_the_top_on_the_structures_mesh": -0.15, "parting_O1–C2_Å": 1.5, "bonded": "O to 3 Mo; C to 2 Mo (×2); C to 1 Mo"}, "top": {"eV_against_the_top_on_the_structures_mesh": 0.0, "parting_O1–C2_Å": 1.81, "bonded": "O to 3 Mo; C to 2 Mo (×3)"}, "after": {"eV_against_the_top_on_the_structures_mesh": -1.18, "parting_O1–C2_Å": 2.63, "bonded": "O to 3 Mo; C to 2 Mo (×4); H to 1 Mo"}}, "at_the_top": {"bonds_to_the_slab_Å": {"O1–Mo(s)": [2.1, 2.14, 2.17], "C4–Mo(s)": [2.41, 2.56], "C6–Mo(s)": [2.14, 2.65], "C8–Mo(s)": [2.27, 2.52]}, "own_bonds_Å": {"C2–C4": 1.45, "C4–C6": 1.49, "C6–C8": 1.47, "C8–C10": 1.53, "C2–C13": 1.5, "C10–C13": 1.54}, "bader_charge_e": -1.55, "bader_charges_e": {"O1": -1.05, "C2": 0.16, "C4": -0.28, "C6": -0.27, "C8": -0.28, "C10": 0.04, "C13": 0.04}, "work_function_eV": {"clean": 4.84, "with_it": 3.81}, "d_band_centre_of_the_bonded_atoms_when_clean_eV": -0.21, "largest_move_of_a_slab_atom_Å": 0.13, "wavenumbers_cm-1": "428i 68 117 160 204 207 284 345 359 372 426 498 539 550 711 731 771 800 823 881 895 945 985 1026 1086 1098 1113 1171 1187 1202 1244 1299 1305 1326 1342 1386 1402 2675 2696 2828 2857 2900 2921 2975 3029", "structure_Å": "O1 0.00 0.00 1.36; C2 -1.20 0.26 2.70; H3 -0.90 -0.66 3.21; C4 -2.52 0.23 2.07; H5 -3.08 -0.70 2.24; C6 -3.36 1.46 2.02; H7 -4.41 1.39 2.38; C8 -2.63 2.74 2.03; H9 -3.33 3.60 2.22; C10 -1.34 2.85 2.84; H11 -0.51 3.31 2.24; H12 -1.48 3.56 3.68; C13 -0.81 1.52 3.41; H14 0.28 1.56 3.55; H15 -1.24 1.38 4.43; Mo(s) -1.46 -0.98 0.09; Mo(s) 1.34 -1.06 0.08; Mo(s) 0.36 1.58 0.03; Mo(s) -2.46 1.60 0.08; Mo(s) -5.13 1.59 0.05; Mo(s) -3.30 4.14 0.05"}}, "run_times": ["a search for a fragment's poses with the learned potential PET-MAD (79 atoms): 804 s on 16 vCPUs (AMD EPYC).", "a search for a step's saddles with the learned potential PET-MAD (79 atoms): 758 s on 16 vCPUs (AMD EPYC).", "rev-vdW-DF2 search for a saddle and its ends in our DFT code, with the learned potential PET-MAD choosing the steps, 2 runs (79 atoms): 654 to 1,088 s each on 16 vCPUs (AMD EPYC).", "rev-vdW-DF2 relaxation of a slab in our DFT code (64 atoms): 29 s on 16 vCPUs (AMD EPYC).", "rev-vdW-DF2 single point on a slab in our DFT code, with a search for lower electronic states, 3 runs (64 to 79 atoms): 20 to 477 s each on 16 vCPUs (AMD EPYC).", "r²SCAN+rVV10 single point on a slab in our DFT code, with a search for lower electronic states, 2 runs (64 to 79 atoms): 166 to 252 s each on 16 vCPUs (AMD EPYC).", "optB88-vdW single point on a slab in our DFT code, with a search for lower electronic states, 2 runs (64 to 79 atoms): 41 to 80 s each on 16 vCPUs (AMD EPYC).", "RPBE single point on a slab in our DFT code, with a search for lower electronic states, 2 runs (64 to 79 atoms): 45 to 68 s each on 16 vCPUs (AMD EPYC).", "searches for saddles and their ends with a learned potential, and not DFT (79 atoms): 13 s on one shared H100.", "rev-vdW-DF2 force constants of an adsorbate by finite differences in our DFT code, 3 runs (79 atoms): 457 to 718 s each on 16 vCPUs (AMD EPYC)."]}